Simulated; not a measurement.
{"formula": "Cd3Te2Se", "space_group": "Cc", "property": "quasiparticle band gap", "method": {"name": "G₀W₀ from r²SCAN, without phonons or spin–orbit coupling, but for the values that name the coupling", "program": "dft", "known_error": "In our tests on 16 semiconductors with heavy atoms, none an oxide, G₀W₀ from r²SCAN missed the measured band gap by 0.2 eV on average without spin–orbit coupling, and by 0.13 with it."}, "notes": ["For the gap with spin–orbit coupling, each band edge is moved as the coupling moves it in r²SCAN.", "The DFT code gives the quasiparticle levels, and our own scripts extrapolate them in plane waves and k-points and interpolate them onto a denser mesh of k-points."], "structure": {"cell": {"a": 7.808, "b": 13.531, "c": 7.801, "beta": 109.37}, "sites": [["Cd", "4a", 0, 0.0756, 0], ["Cd", "4a", 0.0038, 0.2404, 0.5182], ["Cd", "4a", 0.0236, 0.4164, 0.0196], ["Te", "4a", 0.3831, 0.0846, 0.1373], ["Te", "4a", 0.3844, 0.2533, 0.6368], ["Se", "4a", 0.3839, 0.42, 0.138]], "relaxed_in": "r²SCAN+rVV10", "starting_structure": "a calculated one from the Alexandria database"}, "values": {"band_gap_eV": 1.66, "gap_type": "direct", "valence_top_at": "Γ", "conduction_bottom_at": "Γ", "least_direct_gap_eV": 1.66, "numerical_error_eV": 0.06, "quasiparticle_weight_at_valence_top": 0.77, "quasiparticle_weight_at_conduction_bottom": 0.8, "gap_between_the_same_states_in_r²SCAN_eV": 1.09, "gap_between_the_same_states_with_bare_exchange_eV": 6.3, "band_gap_with_spin_orbit_eV": 1.45, "least_direct_gap_with_spin_orbit_eV": 1.45}, "ground_state": {"method": "r²SCAN+rVV10", "program": "dft", "energy_above_hull_meV_per_atom": 7, "band_gap_eV": 1.05, "band_gap_with_spin_orbit_eV": 0.84, "magnetic_order": "none"}, "notes_on_the_results": {"notes": ["G₀W₀ starts from r²SCAN without rVV10, whose gap on this structure is 1.09 eV.", "On 64 k-points, with the screening and the empty bands cut off at 100 eV, G₀W₀'s gap is an unconverged 1.57 eV. Extrapolating the mesh, from 27 and 64 points, changes that by +0.03 eV. Extrapolating the basis, by runs with harder PAW files and cutoffs of up to 260 eV on a coarser mesh, and by a remainder that is fitted to higher cutoffs in small cells, changes it by +0.06 eV. The numerical error is about ±0.06 eV, mostly from the basis."]}, "run_times": {"this_property": ["G₀W₀@r²SCAN quasiparticle energies with their ground state (12 atoms, 18 k-points, 991 bands, 100 eV screening cutoff): 48 s on 16 vCPUs (AMD EPYC).", "G₀W₀@r²SCAN quasiparticle energies with their ground state, 2 runs (12 atoms, 991 bands, 100 eV screening cutoff): 41 s (3×3×3 k-mesh) and 3.0 min (4×4×4 k-mesh) on 60 vCPUs.", "G₀W₀@r²SCAN quasiparticle energies with their ground state, 3 runs (12 atoms, 1 k-point): from 20 s (1,058 bands, 105 eV screening cutoff) to 40 s (1,979 bands, 165 eV screening cutoff) on 4 vCPUs (Intel Xeon), summing to 83 s.", "G₀W₀@r²SCAN quasiparticle energies with their ground state (12 atoms, 1 k-point, 3,809 bands, 260 eV screening cutoff): 29 s on 16 vCPUs (AMD EPYC).", "r²SCAN+rVV10 single point with band energies (12 atoms, 3×3×3 k-mesh, bands at 12 k-points): 21 s on 4 vCPUs (AMD EPYC 9R45).", "r²SCAN+rVV10 single point with band energies (12 atoms, 3×3×3 k-mesh, bands at 18 k-points): 19 s on 4 vCPUs (AMD EPYC 9R45).", "r²SCAN single point, 2 runs (12 atoms): 49 s (3×3×3 k-mesh) and 52 s (108 k-points) on 4 vCPUs.", "r²SCAN single point with band energies, 2 runs (12 atoms, 3×3×3 k-mesh): 15 s (bands at 5 k-points) and 65 s (bands at 80 k-points) on 4 vCPUs.", "r²SCAN+SOC single point with band energies (12 atoms, 3×3×3 k-mesh, with a search for the band edges over many further k-points): 24 s on 16 vCPUs (AMD EPYC).", "Together these used 4.5 vCPU-hours."]}}